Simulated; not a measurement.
{"formula": "La3Si4", "space_group": "Immm", "property": "phonon-limited electrical resistivity", "method": {"name": "An attempt at harmonic phonons and their coupling to each spin's electrons by linear response in PBEsol, without spin–orbit coupling", "program": "dft", "known_error": "It leaves out magnons and disorder of the spins, and in our tests it gave 0.24 to 0.79 times the measured resistivities of seven magnets that are ordered at 300 K, and Fe's current a polarisation of 21%, against 77% measured in a film (arXiv:2412.20531)."}, "notes": ["It's in PBEsol since we don't run r²SCAN's linear response on magnets."], "caution": "The crystal's structure or ground state is in some doubt; see the notes after the results.", "structure": {"cell": {"a": 4.01, "b": 4.579, "c": 18.288}, "sites": [["La", "2a", 0, 0, 0], ["La", "4j", 0.5, 0, 0.1823], ["Si", "4i", 0, 0, 0.4352], ["Si", "4j", 0.5, 0, 0.3603]], "relaxed_in": "r²SCAN", "starting_structure": "a calculated one from the Alexandria database"}, "values": {"resistivity_300K_microohm_cm": null}, "ground_state": {"method": "r²SCAN", "program": "dft", "energy_above_hull_meV_per_atom": 0, "magnetic_order": "ferromagnetic", "kind_of_order_is_decided_in_this_method": false}, "notes_on_the_results": {"notes": ["No value is given. PBEsol loses its moments, so the response would be of another state than the ground state's. Either state may be the real one.", "The remaining notes are on the crystal's structure and ground state.", "The magnetic order is undecided, since a rougher run with opposed spins, which are slight within the atomic spheres, ended near or below parallel spins and wasn't followed up. DFT often gives a metal weak moments that the real one lacks, so this one's may not be real."]}, "run_times": {"this_property": ["PBEsol single point, 3 runs (7 atoms): from 6 s (64 k-points, spin-polarised) to 27 s (512 k-points, spin-polarised) on 4 vCPUs (Intel Xeon), summing to 51 s.", "PBEsol relaxation (7 atoms, 243 k-points, 6 steps): 21 s on 4 vCPUs (Intel Xeon).", "Together these used 4.8 vCPU-minutes."]}}